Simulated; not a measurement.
{"formula": "Li4Hf3S8", "space_group": "R-3m", "property": "spin–orbit splittings at the band edges", "method": {"name": "r²SCAN with spin–orbit coupling", "program": "dft", "known_error": "In our tests on 11 semiconductors with no atom heavier than tellurium, r²SCAN's split-off energies were typically 5% under the measured ones (in Carrier and Wei, arXiv:cond-mat/0403409), while its gaps are usually too narrow, and its spin splittings have had only one test against measurement (Sakano et al., arXiv:1205.3005)."}, "notes": ["The bands, and so the gap, were made self-consistent with spin–orbit coupling, with no atom moved.", "The crystal has an inversion, which with time reversal keeps every level twofold, so no band's spins are split.", "The remaining notes are on the crystal's structure and ground state.", "The gap in r²SCAN is typically 20 to 30% too narrow, by our tests."], "structure": {"cell": {"a": 7.355, "c": 19.292}, "sites": [["Li", "3a", 0, 0, 0], ["Li", "3b", 0, 0, 0.5], ["Li", "6c", 0, 0, 0.3653], ["Hf", "9d", 0.5, 0, 0.5], ["S", "6c", 0, 0, 0.2409], ["S", "18h", 0.1613, 0.8387, 0.0919]], "relaxed_in": "r²SCAN", "starting_structure": "a calculated one from the Alexandria database"}, "values": {"r²SCAN_gap_without_the_coupling_eV": 1.63, "r²SCAN_gap_with_the_coupling_eV": 1.57, "valence_top_at": "Γ", "conduction_bottom_at": "Γ", "valence_spin_splitting_meV": 0, "valence_spin_splitting_coefficient_α_eV_Å": 0, "conduction_spin_splitting_meV": 0, "conduction_spin_splitting_coefficient_α_eV_Å": 0}, "ground_state": {"method": "r²SCAN", "program": "dft", "energy_above_hull_meV_per_atom": 33, "magnetic_order": "none"}, "notes_on_the_results": {"notes": ["Without the coupling, the conduction edge at Γ has three levels within 150 meV. With it, the second pair of levels there lies 18 meV higher than the first, and the third 159 meV higher. The closest fit to one threefold level has a split-off energy of 25 meV. That doesn't count as a value, since unrelated levels can fit so small an energy by chance.", "Without the coupling, the valence edge isn't a threefold level that lies clear of the other bands, so it gets no split-off energy."]}, "run_times": {"this_property": ["r²SCAN+SOC single point with band energies (15 atoms, 3×3×3 k-mesh, with a search for the band edges over many further k-points): 7 s on 16 vCPUs (Intel Xeon)."]}}